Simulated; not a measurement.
{"formula": "CrH", "space_group": "P6_3/mmc", "property": "the elastic constants, and the bulk, shear and Young's moduli", "method": {"name": "small strains, starting from the crystal as relaxed in PBE+D3", "program": "our DFT code", "run_in": "PBE+D3", "as_run": ["Our DFT code strained the relaxed crystal, in PBE+D3."], "in_general": "The cell is strained slightly along each independent direction, its atoms are relaxed, and the elastic constants are read from the stresses, in the ground state's own method and magnetic order. The moduli are Hill's means for a dense polycrystal at 0 K. They say how a perfect crystal gives at first, and nothing of when it yields or breaks. Our DFT code, VASP or ABINIT gives the forces and stresses, and our own scripts fit the constants to them. Outside our DFT code they also relax the atoms, and they correct VASP's stress for its cutoff."}, "notes": ["Our DFT code strained the relaxed crystal, in PBE+D3."], "structure": {"cell": {"a": 2.645, "c": 4.301}, "sites": [["Cr", "2c", "1/3", "2/3", 0.25], ["H", "2a", 0, 0, 0]], "relaxed_in": "PBE+D3", "starting_structure": "a calculated one from the Alexandria database"}, "values": {"bulk_modulus_in_GPa": 267, "shear_modulus_in_GPa": 174, "Young's_modulus_in_GPa": 429}, "notes_on_the_results": {"notes": ["Elastic constants in GPa (atoms relaxed under strains of about 2%, x along a and y in the plane of a and b): C₁₁ = 469, C₁₂ = 177, C₁₃ = 151, C₃₃ = 507, C₄₄ = 207.", "A polycrystal, by Hill's mean: bulk modulus 267 GPa, shear modulus 174 GPa, Young's modulus 429 GPa, Poisson's ratio 0.23."]}, "run_times": {"this_calculation": ["Our DFT code, PBE+D3 relaxation in a fixed cell for the elastic constants, 3 runs (4 atoms, 13,328 k-points): from 1 s (1 step) to 17 s (3 steps) on 16 vCPUs (AMD EPYC), summing to 28 s.", "Our DFT code, PBE+D3 relaxation in a fixed cell for the elastic constants (4 atoms, 13,328 k-points, 1 step): 3 s on 4 vCPUs (AMD EPYC).", "Together these used 7.7 vCPU-minutes."]}}